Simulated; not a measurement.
{"formula": "Hf2ZnN", "space_group": "R-3m", "property": "relaxed structure and formation energy", "method": {"name": "r²SCAN", "program": "dft", "known_error": "On compounds other than oxides and halides in our tests, it missed measured formation enthalpies by 0.06 eV per atom and volumes by 1.6% on average. Its competing phases and elements may have used any of our builds. Put on one zero, their energies agreed within 0.13 meV per atom in nine of ten, but about one magnetic run in fifty ended in another state."}, "notes": ["A learned potential took the relaxation's first steps, and DFT finished it. No distortion of lower symmetry was looked for, except any that an order of spins or orbitals brings, so the crystal may be unstable against one.", "The values with spin–orbit coupling rest on a further run, with no atom moved. All the others leave it out.", "The hull is built from a list of measured and predicted phases of these elements, in the same method. Most of those were relaxed by a learned potential and then loosely by DFT, which in a few left the potential's cell as it was.", "In our tests the cohesive energies of 22 transition metals missed by 0.4 eV per atom on average, and a compound carries its elements' errors in proportion.", "The states at the Fermi level are averaged over about 0.1 eV.", "The formation energy is relative to hcp Hf, hcp Zn and N₂ molecules."], "values": {"formation_energy_eV_per_atom": -1.048, "energy_above_hull_meV_per_atom": 87, "cohesive_energy_eV_per_atom": 5.79, "band_gap_eV": 0.0, "states_at_fermi_level_per_eV_per_atom": 0.33, "unenhanced_sommerfeld_coefficient_mJ_per_K2_per_mol_of_atoms": 0.78, "density_g_per_cm3": 11.78, "volume_Å3_per_atom": 15.38, "magnetic_order": "none", "formation_energy_with_spin_orbit_eV_per_atom": -1.048, "band_gap_with_spin_orbit_eV": 0.0, "states_at_fermi_level_with_spin_orbit_per_eV_per_atom": 0.33, "dimensions_of_bonding": 3, "is_polar": false, "nearest_neighbours_Å": {"Hf–N": 2.24, "Hf–Zn": 2.87}, "neighbours": {"Hf": "3 N at 2.24 Å, 3 Zn at 2.87 Å and 9 Hf (3 at 3.12 and 6 at 3.21 Å)", "Zn": "6 Hf at 2.87 Å and 6 Zn at 3.21 Å [cuboctahedron]", "N": "6 Hf at 2.24 Å [NHf₆ octahedron]"}, "lowest_mixture_of_other_formulas": [{"formula": "Hf3Zn3N", "space_group": "Fd-3m", "share_of_atoms": 0.583, "formation_energy_eV_per_atom": -0.796, "structure_is_from": "the Materials Project"}, {"formula": "Hf3N2", "space_group": "R-3m", "share_of_atoms": 0.417, "formation_energy_eV_per_atom": -1.608, "structure_is_from": "the Materials Project"}], "energy_above_that_mixture_meV_per_atom": 87}, "structure": {"cell": {"a": 3.214, "c": 20.624}, "sites": [["Hf", "6c", 0, 0, 0.2274], ["Zn", "3a", 0, 0, 0], ["N", "3b", 0, 0, 0.5]], "relaxed_in": "r²SCAN", "before_relaxation": {"source": "a calculated one from the Alexandria database", "space_group": "R-3m", "cell": {"a": 3.224, "c": 20.877}, "sites": [["Hf", "6c", 0, 0, 0.2267], ["Zn", "3a", 0, 0, 0], ["N", "3b", 0, 0, 0.5]]}}, "notes_on_the_results": {"notes": ["Through its 3 N, Hf shares edges with 3 Hf, and corners with 9 Hf (Hf–N–Hf 92 to 180°). That count leaves out Zn.", "Another structure of this formula, one built by analogy with a form of Ti₂ZnN, in space group Cmcm, lies 46 meV per atom below the crystal. That structure has a formation energy of −1.094 eV per atom and 14.9 Å³ per atom, and is listed with 8 atoms in its primitive cell. On its own mesh of k-points, that structure's gap is zero in r²SCAN.", "No lower state came from starting with parallel spins."]}, "run_times": {"relaxation_and_ground_state": ["The learned potential PET-MAD, first guess at the structure, which DFT may not use (4 atoms): 13 s on 4 vCPUs (AMD EPYC).", "r²SCAN single point, 4 runs (4 atoms): from 6 s (578 k-points, light settings) to 9 s (578 k-points, spin-polarised, light settings) on 4 vCPUs (AMD EPYC), summing to 28 s.", "r²SCAN relaxation (4 atoms, 722 k-points, 5 steps): 11 s on 4 vCPUs (AMD EPYC).", "r²SCAN relaxation (4 atoms, 4,096 k-points, 5 steps): 13 s on 16 vCPUs (AMD EPYC).", "r²SCAN single point with band energies (4 atoms, 800 k-points, bands at 319 k-points): 11 s on 4 vCPUs (AMD EPYC).", "r²SCAN single point with density of states (4 atoms, 2,700 k-points): 21 s on 4 vCPUs (AMD EPYC).", "r²SCAN+SOC single point with density of states (4 atoms, 2,700 k-points): 15 s on 16 vCPUs (AMD EPYC).", "Together these used 13 vCPU-minutes."]}}